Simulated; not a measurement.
{"formula": "ZrMnP", "space_group": "P2_1/m", "property": "orbital make-up of the electronic states", "method": {"name": "r²SCAN, with Löwdin's projections of the states", "program": "our DFT code", "known_error": "In our tests on 61 crystals, our DFT code and VASP agreed within 0.05 eV on a centre and 1 point on a share nine times in ten, but another choice of orbitals often changes a share by 10 to 60% of itself, and typically moves a centre by 0.1 eV, or by 0.3 for an early metal's d and 0.7 for a metal's p."}, "notes": ["Our DFT code projects the states on free atoms' orbitals, made orthogonal by Löwdin's method, and our own script averages over energy, so counts and shares are approximate.", "A shell's centre is the mean energy of the middle 80% of its filled states, over all its element's atoms, and its marks are the means around their 10% and 90% points. Its count includes its share of the bonds, so a formally empty shell has one too.", "Energies are from the Fermi level, and states are counted down to −12 eV, or −17 for Zr 4d and P 3p. A shell may have gaps between its marks, so its centre is a mean and needn't be a level. Weight in a distant band can pull a mark far out, and the centre too.", "Densities of states are of both spins, and are converged to about 5%, except beside narrow peaks and in dips. Those at the Fermi level are averaged over about 0.1 eV, so beside a steep edge they take in its tail.", "The rest of the states lies in shells that aren't named, such as most elements' outer s, or in no orbital, as between the atoms. Most metals' empty p shells aren't projected on, so their neighbours' counts and shares take in part of that weight.", "The remaining notes are on the crystal's structure and ground state.", "r²SCAN can give a metal moments that are too large, or that the real one lacks, and can choose the wrong order."], "caution": "The crystal's structure or ground state is in some doubt; see the notes after the results.", "structure": {"cell": {"a": 6.545, "b": 3.637, "c": 11.346, "beta": 89.88}, "sites": [["Zr", "2e", 0.033, 0.25, 0.2842], ["Zr", "2e", 0.5326, 0.25, 0.3816], ["Zr", "2e", 0.6497, 0.25, 0.0842], ["Mn", "2e", 0.0043, 0.25, 0.9152], ["Mn", "2e", 0.1367, 0.25, 0.5403], ["Mn", "2e", 0.6411, 0.25, 0.7988], ["P", "2e", 0.2355, 0.25, 0.0791], ["P", "2e", 0.263, 0.25, 0.7491], ["P", "2e", 0.7653, 0.25, 0.585]], "relaxed_in": "r²SCAN", "starting_structure": "a calculated one from the Alexandria database"}, "values": {"filled_shells": {"Zr 4d": {"electrons_per_atom": 3.3, "centre_eV": -2.82, "lower_mark_eV": -7.5, "upper_mark_eV": -0.6}, "Mn 3d": {"electrons_per_atom": 5.8, "centre_eV": -2.38, "lower_mark_eV": -4.8, "upper_mark_eV": -0.7}, "P 3p": {"electrons_per_atom": 3.8, "centre_eV": -4.79, "lower_mark_eV": -6.4, "upper_mark_eV": -2.5}}, "states_at_the_fermi_level_per_eV_per_atom": 0.46, "mean_states_per_eV_per_atom_in_ranges_from_the_fermi_level": {"−1.5 to 0 eV": 0.67, "−0.3 to 0 eV": 0.46, "0 to 0.3 eV": 0.46, "0 to 1.5 eV": 0.58}, "shares_at_the_fermi_level_percent": {"Mn 3d": 46, "Zr 4d": 41, "P 3p": 5, "the rest": 8}, "states_at_the_fermi_level_per_eV_per_atom_of_its_element": {"Zr 4d": 0.56, "Mn 3d": 0.63, "P 3p": 0.068}}, "ground_state": {"method": "r²SCAN", "program": "our DFT code", "energy_above_hull_meV_per_atom": 13, "magnetic_order": "ferrimagnetic"}, "notes_on_the_results": {"notes": ["Within 1.5 eV of the Fermi level the density of states, per eV and atom and averaged over about 0.1 eV, is highest (0.93) at −1.15 eV. Within 1.5 eV of the Fermi level it is lowest (0.43) at −0.05 eV.", "The remaining notes are on the crystal's structure and ground state.", "The crystal lies 13 meV per atom above another structure of this formula, one from the Materials Project in space group Pnma."]}, "run_times": {"this_property": ["Our DFT code, r²SCAN single point with density of states (18 atoms, 180 k-points, 1,080-point k-mesh for the density of states, spin-polarised): 2.1 min on 16 vCPUs (AMD EPYC)."]}}